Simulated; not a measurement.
{"formula": "Mg5NiAg", "space_group": "P4/mmm", "property": "orbital make-up of the electronic states", "method": {"name": "r²SCAN, with Löwdin's projections of the states", "program": "our DFT code", "known_error": "In our tests on 61 crystals, our DFT code and VASP agreed within 0.05 eV on a centre and 1 point on a share nine times in ten, but another choice of orbitals often changes a share by 10 to 60% of itself, and typically moves a centre by 0.1 eV, or by 0.3 for an early metal's d and 0.7 for a metal's p."}, "notes": ["Our DFT code projects the states on free atoms' orbitals, made orthogonal by Löwdin's method, and our own script averages over energy, so counts and shares are approximate.", "A shell's centre is the mean energy of the middle 80% of its filled states, over all its element's atoms, and its marks are the means around their 10% and 90% points. Its count includes its share of the bonds, so a formally empty shell has one too.", "Energies are from the Fermi level, and states are counted down to −12 eV. A shell may have gaps between its marks, so its centre is a mean and needn't be a level. Weight in a distant band can pull a mark far out, and the centre too.", "Densities of states are of both spins, and are converged to about 5%, except beside narrow peaks and in dips. Those at the Fermi level are averaged over about 0.1 eV, so beside a steep edge they take in its tail."], "caution": "Some of these results are doubtful; see the notes after them.", "values": {"filled_shells": {"Ni 3d": {"electrons_per_atom": 9.2, "centre_eV": -1.54, "lower_mark_eV": -2.1, "upper_mark_eV": -0.9}, "Ag 4d": {"electrons_per_atom": 9.9, "centre_eV": -5.24, "lower_mark_eV": -5.5, "upper_mark_eV": -4.8}}, "states_at_the_fermi_level_per_eV_per_atom": 0.42, "mean_states_per_eV_per_atom_in_ranges_from_the_fermi_level": {"−1.5 to 0 eV": 0.64, "−0.3 to 0 eV": 0.48, "0 to 0.3 eV": 0.42, "0 to 1.5 eV": 0.35}, "shares_at_the_fermi_level_percent": {"Ni 3d": 16, "Ag 4d": 1, "the rest": 83}, "states_at_the_fermi_level_per_eV_per_atom_of_its_element": {"Ni 3d": 0.46, "Ag 4d": 0.023}}, "structure": {"cell": {"a": 4.388, "c": 7.008}, "sites": [["Mg", "1a", 0, 0, 0], ["Mg", "4i", 0, 0.5, 0.2936], ["Ni", "1b", 0, 0, 0.5], ["Ag", "1c", 0.5, 0.5, 0]], "relaxed_in": "r²SCAN", "starting_structure": "a calculated one from the Alexandria database"}, "ground_state": {"method": "r²SCAN", "program": "our DFT code", "energy_above_hull_meV_per_atom": 84, "magnetic_order": "none"}, "notes_on_the_results": {"notes": ["Within 1.5 eV of the Fermi level the density of states, per eV and atom and averaged over about 0.1 eV, is highest (2.04) at the lower end of that range. Within 1.5 eV of the Fermi level it is lowest (0.27) at the upper end of that range.", "The rest of the states lies in shells that aren't named, such as most elements' outer s, or in no orbital, as between the atoms. At the Fermi level it is so large that the named shells are a poor description. Most metals' empty p shells aren't projected on, so their neighbours' counts and shares take in part of that weight."]}, "run_times": {"this_property": ["Our DFT code, r²SCAN single point with density of states (7 atoms, 320 k-points, 2,250-point k-mesh for the density of states): 28 s on 4 vCPUs (AMD EPYC)."]}}